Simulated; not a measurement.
{"formula": "BiRhS", "space_group": "P2_13", "property": "point defect", "of": {"defect": "P on S's site"}, "method": {"name": "r²SCAN supercell at one k-point, searched from several starting structures in PBEsol, corrected for its size, and set against HSE06's band edges", "program": "VASP 6.6.1, with our DFT code for the band edges and the permittivity, and pydefect 0.10.1 for the correction", "known_error": "Twenty-four acceptors' levels were 0.26 eV from measured ones on average, and mostly too deep; formation energies were 0.5 eV off for Schottky and Frenkel pairs, nearly all in halides, and a like calculation of neutral oxygen vacancies was 0.8 eV off."}, "notes": ["Charges from +1 to −1 were calculated, in a supercell of 48 atoms whose images lie 10.7 Å apart. There, at one mean-value k-point, away from Γ, VASP relaxed six defect structures with PBEsol, and then, with r²SCAN, the best at each charge that the defect held. A relaxation stops, often at its first step in the second functional, once it is predicted to gain under 4 meV more in the first or 8 meV in the second, and that gain is counted. One that runs out of steps may have up to 50 meV left. The size correction (after Kumagai and Oba) uses a static permittivity of 32.", "This method can miss carriers that trap themselves on low-spin Co in its oxides, so it may miss one on Rh here, and a shallow level may in truth be deep.", "Only the nearest neighbours are listed, so longer bonds may be left out.", "The remaining notes are on the crystal's structure and ground state.", "Without spin–orbit coupling, the gap in r²SCAN of a compound of Pb, Bi or Po can be far wider than the real one, as it is in PbTe and Bi₂Te₃.", "With spin–orbit coupling a gap in r²SCAN is usually too narrow, so it needn't be nearer the real one than the gap without."], "values": {"host_band_gap_eV": 0.94, "stable_charges": [0, -1], "transition_levels": [{"charges": "0/-1", "above_valence_band_eV": 0.01, "below_conduction_band_eV": 0.93, "kind": "shallow acceptor"}], "formation_energy_with_fermi_level_at_valence_band_top_eV": {"0": 1.47, "-1": 1.47}, "formation_energy_with_fermi_level_in_mid_gap_eV": 1.0, "growth_for_these_energies": {"favours_the_defect": "most", "chemical_potentials_from_elements_at_0_K_eV": {"P": -1.12, "S": -0.78}, "in_equilibrium_with": ["elemental Bi", "solid Rh₂P from the Materials Project", "solid RhPS from Alexandria"]}}, "structure": {"cell": {"a": 6.183}, "sites": [["Bi", "4a", 0.3723, 0.3723, 0.3723], ["Rh", "4a", 0.0205, 0.0205, 0.0205], ["S", "4a", 0.6185, 0.6185, 0.6185]], "relaxed_in": "r²SCAN", "starting_structure": "a calculated one from the Materials Project"}, "ground_state": {"method": "r²SCAN", "program": "our DFT code", "energy_above_hull_meV_per_atom": 0, "magnetic_order": "none"}, "notes_on_the_results": {"notes": ["Aligned by the mean electrostatic potential, HSE06's valence-band top lies 0.30 eV below r²SCAN's, and its conduction-band bottom 0.05 eV above r²SCAN's, whose gap is 0.60 eV with the supercell's settings. These values leave out spin–orbit coupling, which narrows the ground state's gap by 0.14 eV. Unless it is said below, a deep level stays put while those edges move, so its depth changes by that edge's shift.", "The level (0/−1) is shallow: no deeper state of its hole was found by a search that began in PBEsol, and a hydrogen-like model with a calculated band mass of 0.46 free-electron masses binds it by under 0.01 eV.", "At a charge of −1, it has 3 Rh at 2.41 Å and 1 Bi at 2.63 Å, where S had 3 Rh at 2.47 Å and 1 Bi at 2.64 Å."]}, "run_times": {"this_property": ["Our DFT code, HSE06 single point with band energies (12 atoms, 54 k-points, bands at 4 k-points): 71 s on 16 vCPUs (AMD EPYC).", "Our DFT code, HSE06 single point (12 atoms, 54 k-points): 29 s on 16 vCPUs (AMD EPYC).", "Our DFT code, r²SCAN single point with band energies (12 atoms, 5×5×5 k-mesh, bands at 4 k-points): 12 s on 4 vCPUs (AMD EPYC).", "Our DFT code, r²SCAN DFPT Γ-point phonons, permittivity and Born charges with their ground state (12 atoms, 5×5×5 k-mesh, further k-points of its own for the field's response): 50 s on 16 vCPUs (AMD EPYC).", "pydefect, finite-size charge corrections, 5 runs: 2 s each on 4 vCPUs (Intel Xeon), summing to 10 s.", "Its runs, timed or not, include those on the perfect crystal, and any on an element, but not those behind its hull of competing phases."]}}